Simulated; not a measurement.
{"formula": "BiInO3", "space_group": "C2/c", "property": "surface energy and band edges", "of": {"face": "(1 1 -1)", "terminations": ["O, with BiO at 0.32 Å beneath it as cut", "O, with BiO2 at 0.23 Å beneath it as cut"]}, "method": {"name": "r²SCAN on a slab, with HSE06 for the band edges that are marked so", "program": "dft", "known_error": "In our tests on ten faces, ionisation energies were on average 0.4 eV off in HSE06 and 0.8 in r²SCAN, and up to 1.1 and 1.7 too low (MgO), and seven faces' affinities 0.3 and 0.4 eV off on average, and up to 0.9 and 1.2; the surface energy is untested."}, "notes": ["The band edges are the crystal's own, and leave out the face's states in the gap, which either side may hold.", "The cut parts a slightly buckled plane of atoms, and a face that ends in the whole plane can have very different values.", "The slab's two sides differ, so its energy and stress are their means, and any pair of numbers is in the order of the terminations.", "The slab is bare and stoichiometric. A learned potential (PET-OMat) chose its cut and starting positions, from which r²SCAN relaxed it, with its middle held. A reconstruction may have been missed.", "The remaining notes are on the crystal's structure and ground state.", "With spin–orbit coupling a gap in r²SCAN is usually too narrow, so it needn't be nearer the real one than the gap without."], "caution": "Some of these results are doubtful; see the notes after them.", "structure": {"cell": {"a": 10.071, "b": 5.975, "c": 10.284, "beta": 108.75}, "sites": [["Bi", "8f", 0.1358, 0.1796, 0.6345], ["In", "4c", 0.25, 0.25, 0], ["In", "4e", 0, 0.2477, 0.25], ["O", "8f", 0.0799, 0.1714, 0.081], ["O", "8f", 0.1489, 0.0361, 0.8307], ["O", "8f", 0.1651, 0.4586, 0.3674]], "relaxed_in": "r²SCAN", "starting_structure": "a calculated one from the Alexandria database", "slab": {"atoms": 100, "thickness_A": 24.2, "surface_cell": {"a": 5.85, "b": 10.33, "gamma": 89.8}}}, "values": {"mean_surface_energy_J_per_m2": 0.89, "ionisation_energy_eV": [6.97, 7.0], "electron_affinity_eV": [3.53, 3.56], "ionisation_energy_hse06_eV": [7.51, 7.53], "electron_affinity_hse06_eV": [3.34, 3.36], "filled_surface_states_above_valence_top_eV": 0.27, "mean_tensile_surface_stress_averaged_over_directions_N_per_m": -0.2, "outer_atoms_move_out_from_slab_middle_A": [{"O": 0.45}, {"O": 0.49}]}, "ground_state": {"method": "r²SCAN", "program": "dft", "energy_above_hull_meV_per_atom": 30, "magnetic_order": "none"}, "notes_on_the_results": {"notes": ["Relaxing moves O atoms by up to 1.4 Å, so the values are of a face that has rearranged, and may no longer end as it was cut.", "The cut breaks 9.9 In–O (2.13 to 2.24 Å) bonds per nm², besides 3.3 Bi–O (2.98 Å) contacts, for the two new faces together.", "The values leave out spin–orbit coupling, which takes the crystal's gap from 3.44 to 3.21 eV, and can move both band edges.", "Another cut of this face, which the learned potential puts about as low or lower, wasn't calculated to the end or failed a check.", "The remaining notes are on the crystal's structure and ground state.", "The crystal's relaxation began in space group Cc with 20 atoms in the primitive cell, and ended within 0.03 Å of the higher symmetry of space group C2/c.", "Without spin–orbit coupling, a wide gap in r²SCAN of an oxide of Bi is typically within about 10% of the measured edge of absorption."]}, "run_times": {"this_property": ["The learned potential PET-OMat, first guess at the structure, which DFT may not use (20 atoms): 9 s on 4 vCPUs (AMD EPYC).", "The learned potential PET-OMat, screening and relaxations of candidate slabs, 4 runs: from 4.2 min (at most 200 atoms, 1 face) to 13 min (at most 128 atoms, 15 faces) on 16 vCPUs (AMD EPYC), summing to 27 min.", "r²SCAN relaxation in a fixed cell, 9 runs (cell with vacuum): from 27 s (60 atoms, 6 k-points, 7 steps) to 5.6 min (160 atoms, 4 k-points, 7 steps) on 16 vCPUs, summing to 16 min.", "r²SCAN single point, 17 runs: from 11 s (60 atoms, 6 k-points, cell with vacuum) to 17 min (80 atoms, 60 k-points, cell with vacuum) on 16 vCPUs, summing to 32 min.", "r²SCAN single point, 4 runs: from 26 s (20 atoms, 40 k-points) to 39 s (40 atoms, 20 k-points) on 4 vCPUs (Intel Xeon), summing to 2.2 min.", "r²SCAN single point with band energies, 4 runs (cell with vacuum): from 87 s (100 atoms, 8 k-points, bands at 22 k-points) to 3.5 min (160 atoms, 4 k-points, bands at 14 k-points) on 16 vCPUs, summing to 10 min.", "r²SCAN single point with band energies, 2 runs (20 atoms, 24 k-points, bands at 1 k-point): 18 s each on 4 vCPUs (Intel Xeon).", "HSE06 single point with band energies (20 atoms, 24 k-points, bands at 5 k-points): 32 s on 16 vCPUs (AMD EPYC).", "HSE06 single point, 4 runs (cell with vacuum): from 99 s (60 atoms, 6 k-points) to 5.5 min (120 atoms, 4 k-points) on 16 vCPUs, summing to 13 min.", "Together these used 26 vCPU-hours.", "These runs were for 6 cuts of its faces together."]}}